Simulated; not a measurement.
{"formula": "Sr2CoO4", "space_group": "I4/mmm", "property": "orbital make-up of the electronic states", "method": {"name": "r²SCAN+U (U = 2.3 eV on Co), with Löwdin's projections of the states", "program": "our DFT code", "known_error": "In our tests on eleven compounds of Cr to Ni, VASP's U, which acts on other orbitals than our DFT code's, gave the d states 1 to 9 points more of the valence edge, in one made the lowest empty state another band's, and moved the d states' centre up by up to 0.4 eV and the anion's p down by up to 0.6 in the five where those were compared, while another choice of orbitals often changes a share by 10 to 60% of itself."}, "notes": ["Our DFT code projects the states on free atoms' orbitals, made orthogonal by Löwdin's method, and our own script averages over energy, so counts and shares are approximate.", "A shell's centre is the mean energy of the middle 80% of its filled states, over all its element's atoms, and its marks are the means around their 10% and 90% points. Its count includes its share of the bonds, so a formally empty shell has one too.", "What a shell has below the lowest energy that is counted, as in the 2s bands of N, O and F, is left out, so its count can be short.", "Energies are from the Fermi level, and states are counted down to −12 eV. A shell may have gaps between its marks, so its centre is a mean and needn't be a level. Weight in a distant band can pull a mark far out, and the centre too.", "The U lowers the filled states of the shell that it acts on and raises the empty ones, so these figures depend on its size.", "Densities of states are of both spins, and are converged to about 5%, except beside narrow peaks and in dips. Those at the Fermi level are averaged over about 0.1 eV, so beside a steep edge they take in its tail.", "The rest of the states lies in shells that aren't named, such as most elements' outer s, or in no orbital, as between the atoms. Most metals' empty p shells aren't projected on, so their neighbours' counts and shares take in part of that weight.", "The empty d shell of Sr is projected on for the shares, and not for the counts.", "The d shell of Sr is wide enough to take in part of the neighbours' states, so its weight at the Fermi level can be too high.", "The remaining notes are on the crystal's structure and ground state.", "A real form can lie above another if it is made at high pressure or temperature. DFT can also misrank two forms, as r²SCAN puts rutile above anatase, and hcp Co above bcc.", "r²SCAN+U can choose the wrong magnetic order, or give one to a crystal that really has none."], "caution": "The crystal's structure or ground state is in some doubt; see the notes after the results.", "values": {"filled_shells": {"Co 3d": {"electrons_per_atom": 6.7, "centre_eV": -5.48, "lower_mark_eV": -7.3, "upper_mark_eV": -2.0}, "O 2p": {"electrons_per_atom": 5.1, "centre_eV": -2.58, "lower_mark_eV": -5.2, "upper_mark_eV": -1.1}}, "states_at_the_fermi_level_per_eV_per_atom": 0.092, "mean_states_per_eV_per_atom_in_ranges_from_the_fermi_level": {"−1.5 to 0 eV": 0.52, "−0.3 to 0 eV": 0.087, "0 to 0.3 eV": 0.1, "0 to 1.5 eV": 0.33}, "shares_at_the_fermi_level_percent": {"O 2p": 72, "Co 3d": 22, "Sr 4d": 2, "the rest": 5}, "states_at_the_fermi_level_per_eV_per_atom_of_its_element": {"Sr 4d": 0.008, "Co 3d": 0.14, "O 2p": 0.11}}, "structure": {"cell": {"a": 3.884, "c": 12.195}, "sites": [["Sr", "4e", 0, 0, 0.3605], ["Co", "2a", 0, 0, 0], ["O", "4c", 0, 0.5, 0], ["O", "4e", 0, 0, 0.1549]], "relaxed_in": "r²SCAN+U (U = 2.3 eV on Co)", "starting_structure": "a calculated one from the Materials Project"}, "ground_state": {"method": "r²SCAN+U", "program": "our DFT code", "energy_above_hull_meV_per_atom": 11, "magnetic_order": "ferromagnetic", "kind_of_order_is_decided_in_this_method": false}, "notes_on_the_results": {"notes": ["Within 1.5 eV of the Fermi level the density of states, per eV and atom and averaged over about 0.1 eV, is highest (1.30) at −1.15 eV. It stays above half of that from −2.93 to −0.83 eV. Within 1.5 eV of the Fermi level it is lowest (0.079) at −0.45 eV.", "The remaining notes are on the crystal's structure and ground state.", "One compound that might be among its lowest competing phases, Sr₅Co₄O₁₂ (from the Materials Project, space group P-3c1, with 126 atoms in its primitive cell), went uncalculated, so the energy above the hull may be too low.", "Another structure of this formula, one from the Materials Project in space group C2/m, lies 11 meV per atom below the crystal.", "The magnetic order is undecided, since the lowest states are too close to rank with confidence.", "The Co ions lie on a symmetry axis and, by a rough count from the net moment, may have their d level partly filled, and no run started from a Jahn–Teller distortion that alternates from ion to ion. So r²SCAN+U could have missed a gap that needs such a distortion, or an order of the orbitals or charges.", "The electrons with a U may settle in several states, and this is the lowest that a search found in this cell.", "The crystal comes out as a metal with its U, which suits insulators: a U favours moments, and an order of charges or orbitals that would open a gap can be missed."]}, "run_times": {"this_property": ["Our DFT code, r²SCAN+U single point with density of states, 2 runs (7 atoms, 10×10×10 k-mesh, 18×18×18 k-mesh for the density of states, spin-polarised): 24 to 27 s each on 16 vCPUs (AMD EPYC).", "Of these, the runs added for the analysis of the shells (methods run: r²SCAN+U) used 6.4 vCPU-minutes.", "Of these, the runs added for the analysis of the Fermi level (methods run: r²SCAN+U) used 7.2 vCPU-minutes.", "A calculation may also rest on runs that weren't added for it."]}}